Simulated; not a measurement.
{"property": "capture of carriers at a defect's level", "host": "monoclinic HfO₂", "formula": "HfO2", "space_group": "P2_1/c", "defect": "Sr on a site of Hf next to Y on a site of Hf", "symbol": "Sr_Hf–Y_Hf", "level": "(0/-1)", "series": ["Capture at the levels of Sr_Hf–Y_Hf in monoclinic HfO₂", "Capture at the (0/-1) level of Sr_Hf in monoclinic HfO₂, alone and with a neighbouring defect", "Capture at the (0/-1) level of Y_Hf in monoclinic HfO₂, alone and with a neighbouring defect"], "method": "Every value is calculated by DFT, and not measured, in our plane-wave PAW DFT code. Each is under its method's name: the screened hybrid HSE06; DD-r²SCAN, which is r²SCAN with a share of 1/ε∞ = 0.22 of unscreened exact exchange; the middle-range hybrid HISS; or plain r²SCAN, whose gap is too narrow. The cell has 144 sites, on r²SCAN's lattice, with one mean-value k-point and smooth cutoffs centred on 510 eV (HSE06 and HISS) and 540 eV (DD-r²SCAN and r²SCAN). Each charge's start came from a search of many sites, shapes and spins in r²SCAN and HSE06, on an earlier build. HSE06 relaxed those starts. To find two states that a downhill path joins, one charge's structure is then given the other charge and relaxed. Each method relaxed both states at those spins, and followed each along the line through the minima, with closed shells kept unpolarised. Lower electronic states were searched for at both minima's structures, and not at the other points. The points take a looser SCF tolerance than the default, which moved a test's energy by under 0.2 meV. Where the carrier leaves its orbital on the defect, the difference of the two curves is extended as a straight line. Levels have Kumagai and Oba's correction (Phys. Rev. B 89, 195205), and count from that method's own band edges. The ions beyond the cell are added, as a second vibration that a point charge displaces, to the relaxation energies, Huang–Rhys factors, light, barriers and cross-sections. Cross-sections follow Alkauskas, Yan and Van de Walle (Phys. Rev. B 90, 075202), on each method's anharmonic curves. All take HSE06's electron–phonon coupling with the bands within 26 meV of the edge, uncorrected for the cell's charge, and a point charge's Sommerfeld factor at HSE06's harmonic mean mass. That analysis is by our own code. There is no spin–orbit coupling, dispersion term, vibrational entropy or narrowing of the gap by vibrations.", "lab_check": {"result": "This kind missed most of the marks that were set before it was compared with measurements. Only its levels passed. The figures are HSE06's, mostly for Si, Ge and GaN, and no gate oxide or silicon nitride was checked.", "levels": "Passed in HSE06 and DD-r²SCAN, and missed in the other two. 55 of 57 were found, and missed by 0.13 eV on average (10% of the gap), and by up to 0.67. DD-r²SCAN's missed by 0.13, HISS's by 0.18 and r²SCAN's by 0.28. Differences within a host missed by 0.14 eV, which is 90% of their mean size, though those over 0.2 eV had the right sign in 93% of pairs. The only three in oxides (Ga₂O₃ and ZnO) were all about 0.4 eV too shallow (34 to 71% of their depth). HSE06's gaps of GaN and AlN are 8% too narrow, and the other hybrids' 5 to 16% too wide. Oxides' gaps may be further off.", "relaxation_energies": "Missed. 20 were too large by 0.17 eV on average (53% of the measured mean), as an offset and not a factor, and the other hybrids' were larger still. In GaN about 0.07 eV of that comes from how the measured ones are defined. Changes within a host were good to 28%, and those over 0.1 eV had the right sign in 96% of pairs. Ten phonon energies were 37% too low, largely as they leave out the ions beyond the cell.", "light": "Missed. All 16 energies were too low, by 0.45 eV on average (17%; DD-r²SCAN's missed by 12% and HISS's by 11%) and by up to 1.3 in ZnO, though changes over 0.2 eV within a host all had the right sign. Ten widths in GaN were within 11% on average, but their order was unreliable.", "cross_sections": "Missed badly. 30 of 44 got a value. The 16 that release under three times their relaxation energy were off by a median factor of 10, and by up to 10⁵. The other 14 were off by a median factor of about 6,000, and by up to 10¹⁰ or more, nearly all too low, as were all 7 at attractive centres.", "barriers": "Missed. The cross-sections' own had a value for only 11, which missed by 0.02 eV on average, or as much as their size. Of the 16 classical barriers on the curves, 8 were under 0.1 eV, and the rest were 0.12 to 2.3 eV. So a high barrier or a small cross-section here doesn't show that the real capture is slow."}, "known_error": "A random sample, of 69 levels of 25 defects, was repeated in HSE06 in a cell about twice as large, at one k-point. In gaps over 2 eV the levels moved by 0.3% of the gap on average, the relaxation energies by 1.5% of their mean and the barriers by 5% of theirs. In narrower gaps those were 1.3%, 7% and 27%, the last mostly in a few cases. Cross-sections typically moved under twofold, but at worst by over 10⁵ (in Ge). By the later, fuller set of those repeats, about one in nine distances between the minima, and one in seven Huang–Rhys factors, moved by 10% or more. Searching 26 crossings in all coordinates changed their barriers by about 20% of their mean, and lowered 5 by over 0.1 eV. In a small cell, VASP's HSE06 repeated 172 sums of the two relaxation energies to 0.3% of their mean in the wider gaps, and to 0.5% in the narrower. In one more it ended in another electronic state, and was 55% higher. A barrier that rests on an extended curve is rough. Searching 61 defects again, with three times the random moves, found a lower state at 7 of their 183 stable charges (4%).", "definitions": "Q is the mass-weighted distance along the straight line from the higher charge's minimum (x = 0) to the lower's (x = 1). A charge's relaxation energy is its energy at the other's structure above its own minimum. Its phonon energy is from the cell's curvature along Q about that minimum, and its Huang–Rhys factor counts the phonons in its relaxation. A barrier on the curves is the least classical energy at which the two states meet, with the carrier at its band's edge. Tunnelling or a crossing off the line can make a real activation energy far lower, and a repulsive centre's field adds to it. Marcus's is (released − λ)²/4λ, for the mean relaxation energy λ, where the two are within twofold. A capture is inverted if it releases more than the final charge's relaxation energy. Light's energies are vertical ones, between the level and that band's edge. They're given where they lie in the gap and both charges keep the carrier on the defect, and don't show that it glows. A width is at half height, for a Gaussian. It takes one vibration along the line for all those in the cell, and so is narrower than they would give wherever soft and stiff ones both take part. A cross-section is for direct capture by many phonons alone, into one final structure, and is the coefficient over √(3kT/m), with the density-of-states mass. It leaves out capture through excited or hydrogen-like states, other vibrations, Auger capture and light, so a real one can be far larger. The carrier is taken to be in its band, though many oxides trap holes by themselves. A host's atom between the sites, with an empty site beside it, has sometimes just swung aside by about 1 Å, with its bonds whole. A small v is a vacancy.", "notes_with_values_in_HSE06_unless_they_name_another_method": ["In this host HSE06 traps a hole with no defect, about 0.11 eV from its band's edge. So a defect binds one only by as much as its level is deeper than that."], "band_gap_eV": {"HSE06": 5.72, "DD-r²SCAN": 6.58, "HISS": 6.58, "r²SCAN": 4.59}, "level_above_valence_band_eV": {"HSE06": 0.68, "DD-r²SCAN": 1.12, "HISS": 1.13, "r²SCAN": 0.07}, "distance_between_the_minima_u½Å": {"HSE06": 3.39, "DD-r²SCAN": 3.54, "HISS": 3.74, "r²SCAN": 2.59}, "longest_move_of_an_atom_Å": {"HSE06": 0.28, "DD-r²SCAN": 0.27, "HISS": 0.26, "r²SCAN": 0.19}, "part_of_each_relaxation_energy_from_ions_beyond_the_cell_eV": 0.28, "states": [{"charge": 0, "net_spin_μB": 1, "structure_in_HSE06": "One O lies between the sites, with 1 O at 1.44 Å, 2 Hf at 2.15 to 2.79 Å, 1 Y at 2.39 Å and 1 Sr at 2.49 Å. One Sr lies on a 7-fold site of Hf, with 7 O at 2.27 to 2.52 Å. One Y lies on a 7-fold site of Hf, with 7 O at 2.16 to 2.39 Å. A 3-fold site of O is empty, 1.25 Å from the O, 1.87 Å from the Sr and 2.13 Å from the Y.", "relaxation_is_a_rough_one_from_an_extended_curve_in": "HSE06, DD-r²SCAN, HISS and r²SCAN", "relaxation_energy_eV": {"HSE06": 0.98, "DD-r²SCAN": 1.17, "HISS": 1.37, "r²SCAN": 0.71}, "phonon_energy_meV": {"HSE06": 27, "DD-r²SCAN": 27, "HISS": 26, "r²SCAN": 17}, "Huang_Rhys_factor": {"HSE06": 29.0, "DD-r²SCAN": 36.0, "HISS": 45.0, "r²SCAN": 28.0}}, {"charge": -1, "net_spin_μB": 0, "structure_in_HSE06": "One Sr lies on a 7-fold site of Hf, with 7 O at 2.27 to 2.55 Å. One Y lies on a 7-fold site of Hf, with 7 O at 2.16 to 2.36 Å. A 3-fold site of O is empty, 1.32 Å from the O, 1.86 Å from the Sr and 2.12 Å from the Y.", "relaxation_energy_eV": {"HSE06": 1.56, "DD-r²SCAN": 1.55, "HISS": 1.58, "r²SCAN": 0.97}, "phonon_energy_meV": {"HSE06": 29, "DD-r²SCAN": 29, "HISS": 28, "r²SCAN": 29}, "Huang_Rhys_factor": {"HSE06": 47.0, "DD-r²SCAN": 48.0, "HISS": 49.0, "r²SCAN": 27.0}}], "electron_capture": {"reaction": "Sr_Hf–Y_Hf(0) + e⁻ → Sr_Hf–Y_Hf(-1)", "centre": "neutral", "energy_released_eV": {"HSE06": 5.04, "DD-r²SCAN": 5.46, "HISS": 5.44, "r²SCAN": 4.52}, "barrier_rests_on_an_extended_curve_in": "DD-r²SCAN", "Marcus's_barrier_eV": {"HSE06": "over 2.5", "DD-r²SCAN": "over 2.5", "HISS": "over 2.5", "r²SCAN": "over 2.5"}, "emitted_light_eV": {"HSE06": 3.48, "DD-r²SCAN": 3.91, "HISS": 3.86, "r²SCAN": 3.55}, "its_width_at_0_K_eV": {"HSE06": 0.63, "DD-r²SCAN": 0.6, "HISS": 0.58, "r²SCAN": 0.57}, "doubts_on_the_cross_section": "In HSE06 the capture releases over three times its relaxation energy, where one vibration gives far too little, and other routes usually take over.", "direct_multiphonon_cross_section_at_300_K_cm²": {"HSE06": "under 1e-24", "DD-r²SCAN": "under 1e-24", "HISS": "under 1e-24", "r²SCAN": "under 1e-24"}, "in_HSE06": {"coupling_eV_per_u½Å": 0.012, "coupling_taken_at": "Sr_Hf–Y_Hf(0)", "Sommerfeld_factor_at_300_K": 1.0}}, "hole_capture": {"reaction": "Sr_Hf–Y_Hf(-1) + h⁺ → Sr_Hf–Y_Hf(0)", "centre": "attractive", "energy_released_eV": {"HSE06": 0.68, "DD-r²SCAN": 1.12, "HISS": 1.13, "r²SCAN": 0.07}, "barrier_rests_on_an_extended_curve_in": "HSE06, DD-r²SCAN, HISS and r²SCAN", "barrier_on_the_curves_eV": {"HSE06": 0.03, "DD-r²SCAN": 0.0, "HISS": 0.01}, "Marcus's_barrier_eV": {"HSE06": 0.07, "DD-r²SCAN": 0.01, "HISS": 0.02, "r²SCAN": 0.18}, "absorbed_light_that_frees_the_carrier_eV": {"HSE06": 2.24, "DD-r²SCAN": 2.67, "HISS": 2.71, "r²SCAN": 1.03}, "doubts_on_the_cross_section": "A value over 1.4e-14 cm² passes what s-wave scattering allows at 300 K, so it only shows that the capture is very fast.", "direct_multiphonon_cross_section_at_300_K_cm²": {"HSE06": 7.4e-13, "DD-r²SCAN": 2.2e-12, "HISS": 1.4e-12, "r²SCAN": 4.1e-15}, "its_range_among_the_hybrids_in_decades": 0.5, "in_HSE06": {"coupling_eV_per_u½Å": 0.055, "coupling_taken_at": "Sr_Hf–Y_Hf(0)", "Sommerfeld_factor_at_300_K": 15.0, "coefficient_at_300_K_cm³_per_s": 4.9e-06, "cross_section_cm²": {"150 K": 1.3e-12, "450 K": 5.2e-13}, "its_activation_energy_near_300_K_eV": -0.02}}, "agreement_between_methods": {"the_level_lies": {"in the gap's lower half": "HSE06, DD-r²SCAN, HISS and r²SCAN"}, "the_lower_barrier_on_the_curves_is": {"the hole's": "HSE06, DD-r²SCAN, HISS and r²SCAN"}, "the_electron's_capture_is": {"inverted": "HSE06, DD-r²SCAN, HISS and r²SCAN"}, "the_hole's_capture_is": {"not inverted": "HSE06, DD-r²SCAN, HISS and r²SCAN"}, "range_of_λ_among_the_hybrids_as_percent_of_its_mean": 15}, "atoms_in_HSE06": {"orbital_that_takes_the_carrier": "By Löwdin's projections at x = 0.5 and one k-point, which can make like atoms differ, it has 46% on O12 (mostly p) and 30% on O14 (mostly p), and 9% on the half of the atoms that is furthest from the defect.", "bonds_and_near_distances_that_change_most_Å_from_0_to_-1": ["O12–O14 2.26 → 2.69", "O12–Sr1 2.518 → 2.391", "Hf1–O12 2.112 → 1.986", "Hf2–O15 2.145 → 2.265", "Hf2–O12 2.081 → 2.006", "Hf3–O14 2.112 → 2.040", "Hf1–O13 2.080 → 2.149"], "columns": "atom | place at x = 0, in Å from the defect's middle | move to x = 1, in Å | moments at x = 0 and 1, in μB | Bader charges likewise", "nearest_atoms": ["O1 | -0.06 -0.35 1.00 | 0.00 -0.08 0.03 | 0.01 0.00 | -0.75 -0.76", "Sr1 | -1.46 1.26 -0.30 | 0.01 -0.01 -0.01 | 0.02 0.00 | 1.60 1.60", "Y1 | 1.36 -1.26 -0.68 | -0.01 0.00 0.01 | 0.00 0.00 | 2.26 2.25", "O2 | -0.37 -0.45 2.40 | -0.02 0.01 0.03 | 0.01 0.00 | -0.75 -0.76", "Hf1 | 1.13 1.10 2.02 | -0.09 0.07 -0.03 | 0.01 0.00 | 2.73 2.72", "O3 | -0.49 -2.30 -1.06 | -0.01 0.00 0.00 | 0.00 0.00 | -1.37 -1.37", "O5 | 0.40 -0.26 -2.43 | 0.00 -0.01 -0.01 | 0.00 0.00 | -1.40 -1.40", "O7 | -0.33 3.08 -1.03 | 0.02 -0.01 -0.05 | 0.01 0.00 | -1.36 -1.35", "O8 | 2.95 0.00 -1.76 | 0.00 0.00 0.00 | 0.00 0.00 | -1.42 -1.42", "O9 | -2.38 -0.19 -1.83 | -0.01 -0.01 -0.02 | 0.01 0.00 | -1.39 -1.40", "O11 | -2.85 -0.28 0.96 | -0.01 0.00 -0.01 | 0.00 0.00 | -1.38 -1.38", "O12 | -0.71 2.13 1.95 | 0.05 0.03 -0.18 | 0.55 0.00 | -1.01 -1.35", "Hf2 | -2.08 3.65 2.32 | 0.10 -0.10 0.00 | 0.00 0.00 | 2.77 2.76", "O14 | -1.15 2.80 4.07 | -0.12 0.16 0.19 | 0.35 0.00 | -1.15 -1.36", "Hf3 | -2.45 1.37 4.91 | 0.02 0.04 0.01 | 0.00 0.00 | 2.78 2.76"]}, "curves_in_HSE06": {"columns": "x | Q in u½Å | the cell's energy in eV above its own minimum, of Sr_Hf–Y_Hf(0) | of Sr_Hf–Y_Hf(-1). Brackets mark a point that the curve leaves out, as one charge's electrons are changing their state there or before it, and a dash one that wasn't obtained.", "points": ["-1.35 | -4.59 | 2.638 | (8.090)", "-1.04 | -3.53 | 1.435 | 5.967", "-0.72 | -2.44 | 0.629 | 4.074", "-0.39 | -1.32 | 0.170 | 2.557", "0.00 | 0.00 | 0.000 | 1.271", "0.25 | 0.85 | 0.060 | 0.699", "0.50 | 1.69 | 0.220 | 0.304", "0.75 | 2.54 | 0.430 | 0.075", "1.00 | 3.39 | (0.533) | 0.000", "1.34 | 4.54 | (0.671) | 0.134", "1.72 | 5.84 | (1.105) | 0.592", "2.12 | 7.19 | (1.874) | 1.393", "2.55 | 8.63 | (3.036) | 2.592"]}, "host_crystal": {"primitive_cell_Å": ["5.1136 0.0000 -0.0068", "0.0000 5.1816 0.0000", "-0.8647 0.0000 5.2237"], "supercell_matrix": [[-1, 2, -1], [1, 2, 1], [2, -1, -1]], "nearest_image_Å": 12.4, "means_over_directions_in_r²SCAN": {"optical_permittivity": 4.55, "static_permittivity": 17.6, "mean_longitudinal_optical_phonon_meV": 83}, "masses_of_one_band_and_valley_in_HSE06": {"electron": {"density_of_states": 1.6, "harmonic_mean": 1.3}, "hole": {"density_of_states": 3.1, "harmonic_mean": 2.7}}}, "run_times": ["HSE06 relaxation and search for lower electronic states in our DFT code, 3 runs (144 atoms): 33 to 36 s each on one H100.", "HSE06 in our DFT code: both charges' relaxations, the points of both curves, and the searches for lower electronic states (144 atoms): 255 s on one H100.", "HSE06 relaxation of the perfect supercell, and band edges in the primitive cell, in our DFT code (144 atoms): 19 s on one H200.", "HSE06 electron–phonon couplings with the band edges in our DFT code (144 atoms): 122 s on one H100.", "DD-r²SCAN in our DFT code: both charges' relaxations, the points of both curves, and the searches for lower electronic states (144 atoms): 331 s on one H100.", "DD-r²SCAN relaxation of the perfect supercell, and band edges in the primitive cell, in our DFT code (144 atoms): 17 s on one H200.", "HISS in our DFT code: both charges' relaxations, the points of both curves, and the searches for lower electronic states (144 atoms): 349 s on one H100.", "HISS relaxation of the perfect supercell, and band edges in the primitive cell, in our DFT code (144 atoms): 49 s on one H200.", "r²SCAN in our DFT code: both charges' relaxations, the points of both curves, and the searches for lower electronic states (144 atoms): 1,406 s on 32 vCPUs (AMD EPYC 9755).", "r²SCAN relaxation of the perfect supercell, and band edges in the primitive cell, in our DFT code (144 atoms): 20 s on 32 vCPUs (AMD EPYC)."]}